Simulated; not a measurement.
{"material": "Fm-3m Ca(110) on Pm-3m ThTe(110)", "family": "joints between two conductors", "design": {"substrate": "ThTe", "film": "Ca", "fit": 1}, "method": "One abrupt interface between two stoichiometric slabs in vacuum, at 0 K, with the film strained to the substrate. Indices are on the axes of each space group's standard setting. Each crystal was relaxed beforehand in r²SCAN+rVV10 in VASP. The learned potential PET-MAD ranked its faces and endings, and with D3 chose the arrangement, and but for magnetic metals and some other magnets set the film's thinning and inner displacements and each slab's far face, which DFT holds as they are. r²SCAN+rVV10 in our DFT code (PAW, 480 eV, dipole correction) relaxed up to 6 Å on each side of the interface, and the same atoms of each slab alone, for up to three pairs of endings. The values are those of the pair with the highest work of separation less the cost of its two cuts, which is the potential's less what the bare slabs gain in DFT.", "check_against_measurements": {"summary": "The works were compared with published values for 30 pairs. The 6 pairs of solid elements, whose values rest on estimated surface energies, were 0.27 J/m² off (root mean square), but the 24 of a metal on a carbide, nitride or boride, mostly measured as liquid drops and then raised by 28% (the median by which the solid metals' calculated surface energies exceed their liquids' measured surface tensions), were 1.3 J/m² too high on average, and their differences hardly beat predicting none (1.15 against 1.26 J/m²). The work functions of 41 faces, nearly all of elements, were 0.31 eV off, and 0.11 eV too low on average. Works between other compounds, and the distance, are unchecked. About a fifth of the library was added after this comparison: most of its magnets, ordered alloys and semimetals, every crystal of over 24 atoms, and those with Pr, Nd or a noble gas.", "properties": {"work of separation": {"bar": "missed, with an error in a change of 1.18 J/m², against a bar of 0.45 and 1.44 for predicting no change", "least_change_taken_as_resolved": "1.45 J/m²"}, "contact potential": {"bar": "missed, with an error in a change of 0.41 eV, against a bar of 0.30 and 0.82 for predicting no change", "least_change_taken_as_resolved": "0.45 eV"}}}, "warnings": ["Nothing tests how far the two crystals would react in time, or whether this interface could be grown. Other faces, endings or oxygen contents can give very different values."], "substrate": {"formula": "ThTe", "space_group": "Pm-3m", "lattice_lengths_A": [3.852, 3.852, 3.852], "face": "(110)", "cells_in_the_ending": 1, "outer_planes_before_relaxing": "ThTe, ThTe at 2.7 Å", "on_the_relaxed_bare_face": "each element's outermost atom lies at a depth of 0.0 Å for Te and 0.3 Å for Th", "bare_work_function_eV": 2.62}, "film": {"formula": "Ca", "space_group": "Fm-3m", "lattice_lengths_A": [5.555, 5.555, 5.555], "face": "(110)", "cells_in_the_ending": 1, "outer_planes_before_relaxing": "Ca, Ca at 2.0 Å", "note": "The lattice lengths are the unstrained crystal's, and the bare levels the strained film's.", "bare_work_function_eV": 2.95}, "fit": "2 cells of Ca(110) on 2 of ThTe(110), with [1-12] along [1-11], in 42.0 Å² and 32 atoms; the film is strained by −1.9% and −1.9% in the plane and +1.0% along its normal", "values": {"work_of_separation_J_per_m2": 1.37, "shortest_distance_across_A": 3.22, "contact_potential_eV": 0.33}, "standard_errors": {}, "definitions": {"work_of_separation_J_per_m2": "The energy to part the interface into two relaxed slabs, with the film still strained.", "shortest_distance_across_A": "The shortest distance between an atom of the substrate and one of the film.", "contact_potential_eV": "The film's work function less the substrate's, on the bare faces that join."}, "search": ["the learned potential PET-MAD, with D3's dispersion, relaxed 32 placings, and has a work of separation of 1.22 J/m² for this one", "ThTe ends, before relaxing and in one cell of its face, in ThTe, ThTe at 2.7 Å"], "other_endings": [], "bonding": "shortest distance across 3.22 Å (Ca–Te, the film's atom first); contacts within 1.17 times their covalent radii and 0.7 Å of both atoms' shortest: Ca–Te 9.5 per nm² at 3.22 Å, Ca–Th 9.5 per nm² at 3.76 Å", "structure": {"cell_A": [[3.852, 5.448, 0.0], [-3.852, 5.448, 0.0], [0.0, 0.0, 38.4]], "symbols": "Th Te Th Te Th Te Th Te Th Te Th Te Th Te Th Te Th Te Th Te Ca Ca Ca Ca Ca Ca Ca Ca Ca Ca Ca Ca", "substrate_atoms": 20, "positions_from_the_learned_potential_A": [[3.84, 5.46, 7.98], [1.92, 2.73, 7.64], [-0.01, 2.73, 10.46], [-1.93, 5.45, 10.52], [0.0, 0.0, 13.2], [1.93, 2.72, 13.2], [0.0, 2.71, 15.92], [-1.92, 5.44, 15.87], [0.01, 10.88, 18.48], [-1.92, 8.16, 18.6], [-0.01, 5.46, 7.98], [1.92, 8.18, 7.64], [-0.01, 8.17, 10.46], [1.92, 5.45, 10.52], [0.0, 5.45, 13.2], [1.93, 8.17, 13.2], [0.0, 8.16, 15.92], [1.93, 5.44, 15.87], [0.01, 5.43, 18.48], [1.93, 8.16, 18.6], [1.91, 5.44, 30.76], [-0.01, 8.16, 28.82], [1.92, 5.44, 26.88], [-0.0, 8.16, 24.91], [1.92, 5.44, 22.9], [0.01, 8.17, 21.12], [-1.94, 5.44, 30.76], [-0.01, 2.71, 28.82], [-1.93, 5.44, 26.88], [-0.0, 2.72, 24.92], [-1.92, 5.44, 22.9], [0.0, 2.71, 21.13]], "relaxed_positions_A": [[3.84, 5.46, 7.98], [1.92, 2.73, 7.64], [-0.01, 2.73, 10.46], [-1.93, 5.45, 10.52], [0.0, 0.0, 13.2], [1.93, 2.72, 13.2], [0.0, 2.72, 15.94], [-1.92, 5.45, 15.89], [0.0, 10.89, 18.58], [-1.93, 8.17, 18.6], [-0.01, 5.46, 7.98], [1.92, 8.18, 7.64], [-0.01, 8.17, 10.46], [1.92, 5.45, 10.52], [0.0, 5.45, 13.2], [1.93, 8.17, 13.2], [0.0, 8.17, 15.94], [1.93, 5.45, 15.89], [0.0, 5.45, 18.59], [1.93, 8.17, 18.6], [1.91, 5.44, 30.8], [-0.01, 8.16, 28.86], [1.92, 5.45, 26.92], [-0.0, 8.17, 24.96], [1.93, 5.45, 22.89], [0.0, 8.17, 21.18], [-1.94, 5.44, 30.8], [-0.01, 2.72, 28.86], [-1.93, 5.45, 26.92], [-0.0, 2.72, 24.96], [-1.92, 5.45, 22.89], [0.0, 2.72, 21.18]], "largest_force_eV_per_A": 0.01}, "run_times": ["structure search with the learned potential PET-MAD and D3 (32 atoms): 52 s on 16 vCPUs (AMD EPYC).", "r²SCAN+rVV10 relaxation of a slab in our DFT code, 2 runs (20 to 32 atoms): 78 to 430 s each on 16 vCPUs (Intel Xeon).", "r²SCAN+rVV10 single point of a slab in our DFT code, 2 runs (20 to 32 atoms): 69 to 153 s each on 16 vCPUs (Intel Xeon).", "r²SCAN+rVV10 relaxation of a slab in our DFT code (12 atoms): 86 s on 16 vCPUs (Intel Xeon).", "r²SCAN+rVV10 single point of a slab in our DFT code (12 atoms): 89 s on 16 vCPUs (Intel Xeon)."]}